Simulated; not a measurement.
{"formula": "PrSc3(BO3)4", "space_group": "C2/c", "property": "surface energy and band edges", "of": {"face": "(0 0 1)", "terminations": ["2 O, with Sc at 0.50 Å beneath it as cut", "O, with O at 0.66 Å and B at 0.90 Å beneath it as cut"]}, "method": {"name": "r²SCAN on a slab, with HSE06 for the band edges that are marked so", "program": "our DFT code", "known_error": "In our tests on ten faces, ionisation energies were on average 0.4 eV off in HSE06 and 0.8 in r²SCAN, and up to 1.1 and 1.7 too low (MgO), and seven faces' affinities 0.3 and 0.4 eV off on average, and up to 0.9 and 1.2; the surface energy is untested."}, "notes": ["The band edges are the crystal's own, and leave out the face's states in the gap, which either side may hold.", "The cut breaks 7.9 Sc–O (2.05 to 2.14 Å) and 2.6 Pr–O (2.46 Å) bonds per nm², for the two new faces together.", "The slab's two sides differ, so its energy and stress are their means, and any pair of numbers is in the order of the terminations.", "The band edges leave out the 4f levels of Pr, which may really lie in the gap and set the ionisation energy or the affinity.", "The slab is bare and stoichiometric. A learned potential (PET-OMat) chose its cut and starting positions, from which r²SCAN relaxed it, with its middle held. A reconstruction may have been missed.", "The remaining notes are on the crystal's structure and ground state.", "Pr is calculated as trivalent, with its 4f electrons held in the core, so their moment and levels are left out. Its PAW file is pslibrary's, regenerated with an added f projector that was set by agreement with VASP.", "Pr's filled 4f level can really lie above the anions' bands, and narrow the gap greatly.", "The gap in r²SCAN is usually too narrow, unless a real 4f level lies inside it."], "values": {"mean_surface_energy_J_per_m2": 0.95, "ionisation_energy_eV": [7.18, 7.16], "electron_affinity_eV": [2.14, 2.12], "ionisation_energy_hse06_eV": [7.99, 7.99], "electron_affinity_hse06_eV": [1.53, 1.54], "filled_surface_states_above_valence_top_eV": 0.77, "mean_tensile_surface_stress_averaged_over_directions_N_per_m": 1.4, "outer_atoms_move_out_from_slab_middle_A": [{"O": -0.1}, {"O": -0.07}]}, "structure": {"cell": {"a": 7.723, "b": 9.862, "c": 12.039, "beta": 105.2}, "sites": [["Pr", "4e", 0, 0.0347, 0.25], ["Sc", "4e", 0, 0.5745, 0.25], ["Sc", "8f", 0.0479, 0.2503, 0.5251], ["B", "8f", 0.2018, 0.3042, 0.2261], ["B", "8f", 0.2456, 0.0246, 1.0001], ["O", "8f", 0.069, 0.2364, 0.1483], ["O", "8f", 0.0982, 0.0903, 0.9323], ["O", "8f", 0.1117, 0.4051, 0.9317], ["O", "8f", 0.1617, 0.2716, 0.7053], ["O", "8f", 0.2026, 0.4422, 0.2402], ["O", "8f", 0.2468, 0.1151, 0.4949]], "relaxed_in": "r²SCAN", "starting_structure": "a measured one from the Crystallography Open Database", "slab": {"atoms": 80, "thickness_A": 23.2, "surface_cell": {"a": 6.26, "b": 6.26, "gamma": 103.9}}}, "ground_state": {"method": "r²SCAN", "program": "our DFT code", "energy_above_hull_meV_per_atom": 0, "magnetic_order_without_4f_moments": "none"}, "run_times": {"this_property": ["The learned potential PET-OMat, first guess at the structure, which DFT may not use (40 atoms): 15 s on 4 vCPUs (AMD EPYC).", "The learned potential PET-OMat, screening and relaxations of candidate slabs, 4 runs: from 10 s (at most 128 atoms) to 29 min (at most 128 atoms, 13 faces) on 16 vCPUs, summing to 35 min.", "Our DFT code, r²SCAN relaxation in a fixed cell, 10 runs (cell with vacuum): from 23 s (40 atoms, 9 k-points, 9 steps) to 4.0 min (240 atoms, 2 k-points, 8 steps) on 16 vCPUs, summing to 15 min.", "Our DFT code, r²SCAN single point, 18 runs: from 10 s (40 atoms, 60 k-points) to 2.9 min (240 atoms, 6 k-points, cell with vacuum) on 16 vCPUs, summing to 19 min.", "Our DFT code, r²SCAN single point (40 atoms, 4 k-points, cell with vacuum): 35 s on 4 vCPUs (Intel Xeon).", "Our DFT code, r²SCAN single point with band energies, 5 runs (cell with vacuum): from 1.7 min (80 atoms, 16 k-points, bands at 20 k-points) to 7.0 min (240 atoms, 6 k-points, bands at 12 k-points) on 16 vCPUs (Intel Xeon), summing to 19 min.", "Our DFT code, r²SCAN single point with band energies, 2 runs (40 atoms, bands at 1 k-point): 18 s (12 k-points) and 22 s (18 k-points) on 4 vCPUs (Intel Xeon).", "Our DFT code, HSE06 single point with band energies (40 atoms, 12 k-points, bands at 1 k-point): 3.1 min on 16 vCPUs (Intel Xeon).", "Our DFT code, HSE06 single point, 3 runs (cell with vacuum): from 6.4 min (40 atoms, 4 k-points) to 29 min (80 atoms, 2 k-points) on 16 vCPUs (Intel Xeon), summing to 55 min.", "Our DFT code, HSE06 single point, 2 runs (160 atoms, 2 k-points, cell with vacuum): 67 min to 2.8 h each on 32 vCPUs (Intel Xeon).", "Together these used 164 vCPU-hours.", "These runs were for 5 cuts of its faces together."]}}